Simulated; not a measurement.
{"formula": "VO2", "space_group": "P4/ncc", "property": "surface energy and band edges", "of": {"face": "(1 0 0)", "termination": "O (out of 3 O), with V at 0.43 Å, 2 O (out of 3 O) at 1.59 Å and V at 2.75 Å beneath it as cut"}, "method": {"name": "r²SCAN+U (U = 1 eV on V) on a slab", "program": "dft"}, "notes": ["The cut isn't flat, but goes round some atoms.", "The cut breaks 24.8 V–O (1.99 to 2.30 Å) bonds per nm², for the two new faces together.", "In the slab, the orbitals that have a U started from the crystal's own filling. The free atoms were slightly shaken. The outer ions' other fillings weren't searched, and one may lie lower.", "The slab is bare and stoichiometric. A learned potential (PET-OMat) chose its cut and starting positions, from which r²SCAN+U relaxed it.", "The remaining notes are on the crystal's structure and ground state.", "r²SCAN+U can choose the wrong magnetic order, or give one to a crystal that really has none.", "A U can give moments to a compound with one d electron that really has none, as it does the metal SrVO₃, and VO₂, whose ions really pair."], "caution": "Some of these results are doubtful; see the notes after them.", "values": {"surface_energy_J_per_m2": null, "ionisation_energy_eV": null, "electron_affinity_eV": null}, "structure": {"origin_choice": 2, "cell": {"a": 8.463, "c": 7.63}, "sites": [["V", "16g", 0.0475, 0.7272, 0.1256], ["O", "16g", 0.0905, 0.0889, 0.3757], ["O", "16g", 0.0981, 0.744, 0.3756]], "relaxed_in": "r²SCAN+U (U = 1 eV on V)", "starting_structure": "a calculated one from the Materials Project", "slab": {"atoms": 96, "thickness_A": 16.9, "surface_cell": {"a": 7.63, "b": 8.46, "gamma": 90.0}}}, "ground_state": {"method": "r²SCAN+U", "program": "dft", "energy_above_hull_meV_per_atom": 15, "magnetic_order": "antiferromagnetic"}, "notes_on_the_results": {"notes": ["The slab, or the cell that it's set against, may not have kept the crystal's state of spins and orbitals. So its figures are unreliable, and none is given as a value.", "The remaining notes are on the crystal's structure and ground state.", "The crystal lies 15 meV per atom above another structure of this formula, one from our own calculations in space group P2_1/c.", "Another structure of this formula, a measured one (COD 3000344) in space group P2_1/c, lies 6 meV per atom below the crystal."], "on_the_method": {"known_error": "None applies, since it gives no value."}}, "run_times": {"this_property": ["The learned potential PET-OMat, first guess at the structure, which DFT may not use (48 atoms): 7 s on 4 vCPUs (AMD EPYC).", "The learned potential PET-OMat, screening and relaxations of candidate slabs, 4 runs: from 1.9 min (at most 96 atoms, 1 face) to 15 min (at most 200 atoms, 8 faces) on 16 vCPUs (AMD EPYC), summing to 26 min.", "r²SCAN+U relaxation in a fixed cell, 10 runs (spin-polarised): from 1.7 min (48 atoms, 36 k-points, 6 steps) to 10 min (144 atoms, 9 k-points, cell with vacuum, 6 steps) on 16 vCPUs, summing to 49 min.", "r²SCAN+U single point, 13 runs (spin-polarised): from 17 s (48 atoms, 36 k-points) to 7.6 min (144 atoms, 16 k-points, cell with vacuum) on 16 vCPUs (AMD EPYC), summing to 30 min.", "r²SCAN+U single point with band energies, 3 runs (spin-polarised): from 11 s (48 atoms, 3×3×3 k-mesh, bands at 1 k-point) to 14 min (144 atoms, 16 k-points, bands at 20 k-points, cell with vacuum) on 16 vCPUs (AMD EPYC), summing to 28 min.", "HSE06 single point with band energies (48 atoms, 3×3×3 k-mesh, bands at 2 k-points, spin-polarised): 2.9 min on 32 vCPUs (AMD EPYC).", "HSE06 single point, unfinished (96 atoms, 6 k-points, spin-polarised, cell with vacuum): 20 h on 32 vCPUs (AMD EPYC).", "HSE06 single point (96 atoms, 4 k-points, spin-polarised, cell with vacuum): 1.7 h on 32 vCPUs (AMD EPYC).", "Together these used 731 vCPU-hours.", "These runs were for 3 cuts of its faces together."]}}